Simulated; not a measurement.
{"formula": "Ag2Cu2Cl7", "space_group": "P-1", "property": "Bader charges", "method": {"name": "r²SCAN+U+rVV10 (U = 3 eV on Cu), with Bader's analysis of the density", "program": "our DFT code", "known_error": "In our tests on over 100 crystals, our DFT code's and VASP's mean charges of an element differed by 0.01 e in the median, and by about 0.3 e at most, in perchlorates, where our DFT code's match a calculation with all the electrons."}, "notes": ["Sites are numbered by element in the order of the structure's list, and are given only where an element's atoms differ by 0.05 e or more.", "A Bader charge is not an oxidation state: in a salt it's usually smaller, and in an alloy it also counts how the atoms share the space.", "Our own script averages the atoms' charges, and gives any maximum of the density on a bond between two like atoms of a non-metal or metalloid to those atoms.", "The remaining notes are on the crystal's structure and ground state.", "In our tests on five chlorides and bromides, the gap in r²SCAN with a U was up to 1.5 eV too narrow.", "r²SCAN+U+rVV10 can choose the wrong magnetic order, or give one to a crystal that really has none.", "Where Cu is beyond divalent, the gap and the moments can be false: r²SCAN with a U gave both to LaCuO₃, whose films are paramagnetic metals (Wang et al., arXiv:2504.07369, 2025)."], "structure": {"cell": {"a": 6.347, "b": 6.673, "c": 6.892, "alpha": 65.76, "beta": 89.07, "gamma": 86.5}, "sites": [["Ag", "2i", 0.4909, 0.3057, 0.2949], ["Cu", "2i", 0.1306, 0.2847, 0.7166], ["Cl", "1a", 0, 0, 0], ["Cl", "2i", 0.2371, 0.5763, 0.4148], ["Cl", "2i", 0.2551, 0.4347, 0.9347], ["Cl", "2i", 0.2558, 0.0484, 0.5669]], "relaxed_in": "r²SCAN+U+rVV10 (U = 3 eV on Cu)", "starting_structure": "a calculated one from the Alexandria database"}, "values": {"mean_charges_e": {"Ag": 0.76, "Cu": 0.98, "Cl": -0.5}, "charges_of_unlike_sites_e": {"Cl1": -0.52, "Cl2": -0.53, "Cl3": -0.49, "Cl4": -0.46}, "mean_basin_volumes_Å3": {"Ag": 18.8, "Cu": 11.9, "Cl": 27.8}}, "ground_state": {"method": "r²SCAN+U+rVV10", "program": "our DFT code", "energy_above_hull_meV_per_atom": 102, "magnetic_order": "antiferromagnetic"}, "notes_on_the_results": {"notes": ["The basins leave out 4% of the cell, where the density is under 0.001 electrons per bohr³.", "The remaining notes are on the crystal's structure and ground state.", "The crystal's relaxation began in space group C2/m with 11 atoms in the primitive cell, and didn't keep that symmetry."]}, "run_times": {"this_property": ["Our DFT code, r²SCAN+U+rVV10 single point with Bader charges (22 atoms, 192 k-points, spin-polarised): 6.7 min on 16 vCPUs (Intel Xeon)."]}}